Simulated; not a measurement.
{"formula": "InGaP2", "space_group": "I-42d", "property": "shifts of the vibrations at Γ with pressure", "method": {"name": "harmonic modes at Γ, from force constants by perturbation theory in r²SCAN, in cells with 2% less and more volume, with the shape and atoms relaxed", "program": "The DFT code, with our own scripts for the modes and their slopes", "known_error": "In our tests on 14 insulators without moments, half of 62 measured slopes, all under 10 cm⁻¹ per GPa, were met within 0.4, and nine in ten within 1.1."}, "notes": ["A Grüneisen parameter is −d ln ν/d ln V, and a slope is that times the frequency over the bulk modulus, both at zero pressure and 0 K.", "In our tests, two codes' Grüneisen parameters differed by up to 0.15 for lines above 170 cm⁻¹, and mostly by up to 0.4 for those from 90 to 150, and none under 90 was compared. For a line near 90 cm⁻¹ that pressure softens fast, they were −5.9 and −4.4.", "Polar modes are taken at their transverse frequencies.", "The remaining notes are on the crystal's structure and ground state.", "The gap in r²SCAN is typically 20 to 30% too narrow, by our tests."], "caution": "The crystal's structure or ground state is in some doubt; see the notes after the results.", "values": {"highest_mode_slope_cm-1_per_GPa": 7.0, "highest_mode_gruneisen_parameter": 1.45, "least_gruneisen_parameter_of_modes_from_50_cm-1": -0.9, "modes": [{"frequency_cm-1": 82, "symmetry": "E", "allowed_in": "Raman and infrared", "gruneisen_parameter": -0.9, "slope_cm-1_per_GPa": -0.9, "kinetic_energy_and_motion": "In 71%"}, {"frequency_cm-1": 98, "symmetry": "B1", "allowed_in": "Raman", "gruneisen_parameter": 0.1, "slope_cm-1_per_GPa": 0.2, "kinetic_energy_and_motion": "In 69%, Ga 22%"}, {"frequency_cm-1": 101, "symmetry": "B2", "allowed_in": "Raman and infrared", "gruneisen_parameter": 0.1, "slope_cm-1_per_GPa": 0.1, "kinetic_energy_and_motion": "Ga 47%, In 41%"}, {"frequency_cm-1": 125, "symmetry": "E", "allowed_in": "Raman and infrared", "gruneisen_parameter": 0.1, "slope_cm-1_per_GPa": 0.1, "kinetic_energy_and_motion": "Ga 59%, In 26%"}, {"frequency_cm-1": 188, "symmetry": "E", "allowed_in": "Raman and infrared", "gruneisen_parameter": 1.12, "slope_cm-1_per_GPa": 2.7, "kinetic_energy_and_motion": "Ga 61%, In 36%"}, {"frequency_cm-1": 219, "symmetry": "B1", "allowed_in": "Raman", "gruneisen_parameter": 0.99, "slope_cm-1_per_GPa": 2.8, "kinetic_energy_and_motion": "Ga 70%, In 28%"}, {"frequency_cm-1": 312, "symmetry": "A2", "allowed_in": "neither Raman nor infrared", "gruneisen_parameter": 1.24, "slope_cm-1_per_GPa": 5.0, "kinetic_energy_and_motion": "P 100%"}, {"frequency_cm-1": 313, "symmetry": "A1", "allowed_in": "Raman", "gruneisen_parameter": 1.31, "slope_cm-1_per_GPa": 5.3, "kinetic_energy_and_motion": "P 100%"}, {"frequency_cm-1": 317, "symmetry": "E", "allowed_in": "Raman and infrared", "gruneisen_parameter": 1.23, "slope_cm-1_per_GPa": 5.0, "kinetic_energy_and_motion": "P 83%"}, {"frequency_cm-1": 318, "symmetry": "B2", "allowed_in": "Raman and infrared", "gruneisen_parameter": 1.14, "slope_cm-1_per_GPa": 4.7, "kinetic_energy_and_motion": "P 78%"}, {"frequency_cm-1": 331, "symmetry": "E", "allowed_in": "Raman and infrared", "gruneisen_parameter": 1.37, "slope_cm-1_per_GPa": 5.9, "kinetic_energy_and_motion": "P 77%, Ga 17%; stretches Ga–P"}, {"frequency_cm-1": 346, "symmetry": "A2", "allowed_in": "neither Raman nor infrared", "gruneisen_parameter": 1.3, "slope_cm-1_per_GPa": 5.8, "kinetic_energy_and_motion": "P 100%; stretches Ga–P"}, {"frequency_cm-1": 351, "symmetry": "E", "allowed_in": "Raman and infrared", "gruneisen_parameter": 1.62, "slope_cm-1_per_GPa": 7.3, "kinetic_energy_and_motion": "P 83%, Ga 17%; stretches Ga–P"}, {"frequency_cm-1": 366, "symmetry": "B1", "allowed_in": "Raman", "gruneisen_parameter": 1.32, "slope_cm-1_per_GPa": 6.2, "kinetic_energy_and_motion": "P 89%; stretches Ga–P"}, {"frequency_cm-1": 373, "symmetry": "B2", "allowed_in": "Raman and infrared", "gruneisen_parameter": 1.45, "slope_cm-1_per_GPa": 7.0, "kinetic_energy_and_motion": "P 84%; stretches Ga–P"}], "bulk_modulus_GPa": 77, "percent_change_of_axes_for_1_percent_of_volume": {"a": 0.33, "c": 0.34}}, "structure": {"cell": {"a": 5.69, "c": 11.279}, "sites": [["In", "4a", 0, 0, 0], ["Ga", "4b", 0, 0, 0.5], ["P", "8d", 0.2771, 0.25, 0.125]], "relaxed_in": "r²SCAN", "starting_structure": "a calculated one from the Alexandria database"}, "ground_state": {"method": "r²SCAN", "program": "dft", "energy_above_hull_meV_per_atom": 12, "magnetic_order": "none"}, "notes_on_the_results": {"notes": ["A separate calculation of its harmonic spectrum, by frozen waves, found no imaginary mode at its own wavevectors.", "The remaining notes are on the crystal's structure and ground state.", "Learned potentials relaxed some other structures of this formula and put them higher, and DFT didn't calculate them, so one may still be lower."]}, "run_times": {"this_property": ["r²SCAN relaxation in a fixed cell, 5 runs (8 atoms, 200 k-points): from 12 s (2 steps) to 17 s (3 steps) on 4 vCPUs (AMD EPYC), summing to 71 s.", "r²SCAN DFPT Γ-point phonons with their ground state, 3 runs (8 atoms, 75 k-points): 11 to 17 s each on 16 vCPUs (AMD EPYC), summing to 42 s.", "Together these used 16 vCPU-minutes."]}}